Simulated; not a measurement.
{"formula": "KAm(SO4)2", "space_group": "P-1", "property": "magnetic ground state among collinear orders", "method": {"name": "r²SCAN", "program": "dft", "known_error": "On compounds of Ce, Yb and the actinides in our tests, it told rightly whether a magnet has a net moment or is an antiferromagnet in 29 of 41, and gave moments to 30 of 43 that have no magnetic order."}, "notes": ["The moments are spins alone, and a site's is that within a sphere whose radius is about 0.4 of its atom's shortest bond.", "The values with spin–orbit coupling rest on a further run, with no atom moved and the spins started along c. All the others leave it out.", "Nearly all the compounds of Am from which the hull is built are copies of like elements' compounds, so a missing competing phase is likelier than usual.", "A partly filled 5f shell has several states in r²SCAN, and a calculation can end in one that is up to 0.1 eV per atom above the lowest, with another gap and another ranking of the magnetic orders. In our tests against measurement, r²SCAN bound trivalent americium too weakly, by about 0.8 eV for each Am atom, and tetravalent by 0.4. So it can make americium divalent where it really isn't.", "The moments on americium are the spins alone, without the orbital moment. In trivalent americium, the usual kind, the orbital moment cancels the spin, so americium may really have no moment.", "r²SCAN puts the filled 5f levels of americium too high and the empty ones too low, so the real gap may be much wider than r²SCAN's, as it was by 1.5 to 2 eV in our tests of three dioxides.", "With spin–orbit coupling a gap in r²SCAN is usually too narrow, so it needn't be nearer the real one than the gap without."], "caution": "Some of these results are doubtful; see the notes after them.", "structure": {"cell": {"a": 5.441, "b": 6.936, "c": 8.548, "alpha": 85.71, "beta": 90.2, "gamma": 88.99}, "sites": [["K", "2i", 0.2499, 0.1534, 0.3104], ["Am", "2i", 0.1902, 0.3169, 0.7916], ["S", "2i", 0.2579, 0.6768, 0.4328], ["S", "2i", 0.2743, 0.7971, 0.95], ["O", "2i", 0.0389, 0.8097, 0.4288], ["O", "2i", 0.1305, 0.6316, 0.901], ["O", "2i", 0.154, 0.8657, 0.0909], ["O", "2i", 0.208, 0.5391, 0.3116], ["O", "2i", 0.2881, 0.5795, 0.5898], ["O", "2i", 0.2796, 0.9512, 0.8219], ["O", "2i", 0.4699, 0.2686, 0.0115], ["O", "2i", 0.4804, 0.7888, 0.3908]], "relaxed_in": "r²SCAN", "starting_structure": "a guess, made by putting other elements into another crystal's structure, with its cell estimated from like compounds, by learned potentials and a fit to DFT's volumes"}, "values": {"magnetic_order": "ferromagnetic", "kind_of_order_is_decided_in_this_method": false, "net_moment_μB_per_formula_unit": 6.0, "magnetisation_T": 0.43, "site_moments_μB": {"Am": 5.53}, "with_spin_orbit": {"sizes_of_spin_moments_μB": {"Am": 5.34}, "net_spin_moment_μB_per_formula_unit": 5.83}, "without_it_on_the_same_k_points": {"sizes_of_spin_moments_μB": {"Am": 5.53}, "net_spin_moment_μB_per_formula_unit": 6.0}, "list_of_orders": [{"order": "parallel spins", "energy_meV_per_magnetic_atom": 0}, {"order": "spins opposed in none of the Am–Am pairs at 4.96 Å, none at 5.44 Å, all at 5.78 Å and none at 5.86 Å", "energy_meV_per_magnetic_atom": 0.1}, {"order": "spins opposed in none of the Am–Am pairs at 4.96 Å, none at 5.44 Å, none at 5.78 Å and all at 5.86 Å", "energy_meV_per_magnetic_atom": 0.6}, {"order": "spins opposed in all of the Am–Am pairs at 4.96 Å, none at 5.44 Å, none at 5.78 Å and none at 5.86 Å", "energy_meV_per_magnetic_atom": 0.6}]}, "ground_state": {"method": "r²SCAN", "program": "dft", "energy_above_hull_meV_per_atom": 9}, "notes_on_the_results": {"notes": ["By their coarse meshes of k-points, the list's energies can be several meV off.", "The lowest orders that were compared lie within 1 meV per magnetic atom of each other, so in this method the crystal would order only below about 10 K, if at all, unless other pairs of spins couple more strongly.", "The crystal lies 9 meV per atom above another structure of this formula, one built by analogy with a form of KNdS₂O₈, in space group P2_1/c.", "The magnetic order is undecided, since the lowest states are too close to rank with confidence. One of them has opposed spins and no net moment, and the values are for another.", "This is the lowest state found from 16 collinear starts. The list's distances and energies, per Am, are from rougher runs with fewer k-points, on the structure relaxed from parallel spins. With the full k-points, and relaxed only where that promised a gain, the best other state lies 0.2 meV per Am higher. In the rougher runs, an opposed order at +1.9 meV per Am has a gap in r²SCAN that is 0.09 eV wider than parallel spins'. The list leaves out further states, from +0.7 up."]}}